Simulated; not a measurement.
{"film": "amorphous Ge₂As₃Se₅", "guest": "Li", "charge": "0", "method": "Plane-wave PAW DFT in our DFT code, at Γ, in fixed periodic cells with one added atom of the guest. Many starts were proposed by a learned potential, and r²SCAN found every structure here, with a cutoff of 330 eV, coarse grids and a held total spin. Energies are single points at those structures, with a free spin and the program's search for lower electronic states, in r²SCAN, r²SCAN+rVV10 and PBEsol at 570 eV, and in HSE06 and DD-PBE0 at 510 eV. (The cutoffs are smooth, and the program's warnings quote their upper ends, 10% higher.) Another method may prefer another site, spin or path than r²SCAN's. DD-PBE0 is PBE0 with 1/ε∞ of exact exchange, here 0.14. A full shell with a wide gap was tested for a magnetic state only in r²SCAN. There is no spin–orbit coupling, and no thermal or zero-point term. A cell's highest filled and lowest empty Kohn–Sham levels are given where they lie at the guest, shifted for its images, which can put them outside the gap.", "cells": "The film is modelled by 6 periodic cells, with no surface, which were chosen from 10 for a low energy and a wide gap. First a learned NEP potential quenched them from the melt at a median rate of about 0.5 K/ps under 0.3 GPa, and the learned PET-MAD-S 1.6 annealed those. r²SCAN, in an earlier build of our DFT code, then aged each by keeping whichever of over 100 local disturbances lowered it, and r²SCAN+rVV10 relaxed it to zero stress. This record uses 2 of them.", "check_against_measurements": "This film and charge haven't been checked. In the method's main check, which it missed, singly charged ions' barriers in SiO₂ and As₂Se₃ were about a quarter too low. Six looser comparisons were from 56% too low to 31% too high, and four disputed or doubtful measurements were missed by factors of 2 to 9.", "known_errors": "Cells' barriers scatter by a median 21% of their mean. A missed chain leaves a barrier too high, and a missed site too low. Searched twice as hard from another seed, 11 barriers under 2.8 eV moved by a mean of 7% (37% at worst). Higher ones are usually too high: 11 moved by a mean of 12% (39% at worst), mostly downwards. The RPA, at r²SCAN's structures, differed from 113 full shells' barriers by a mean of 4%, and VASP's r²SCAN from 14 barriers by 1%. In cells four times as large, 9 barriers at charge +1 moved by a mean of 1.4%, and 3 other saddles weren't found again. Real films have rarer and deeper traps, and other defects, than a few small cells do.", "film_alone": {"atoms_in_a_cell": {"As": 30, "Ge": 20, "Se": 50}, "density_g_per_cm3": 4.48, "r²SCAN_permittivity_at_Γ_as_a_median_of_three_cells": {"static": 9.21, "optical": 6.99}, "gap_at_Γ_eV": {"r²SCAN": 1.32, "r²SCAN+rVV10": 1.31, "PBEsol": 1.06, "HSE06": 1.78, "DD-PBE0": 1.85}, "flaws_summed_over_these_cells": {"As with 4 bonds": 1, "Ge with 3 bonds": 2, "Ge with 2 bonds": 2, "Se with 3 bonds": 3, "Se with 1 bonds": 2}}, "definitions": "A cell's barrier is the highest top on the lowest chain of hops found that takes the guest from its lowest site to a site at least 10 Å away, and counts from the lowest site. The search, in r²SCAN, pulled the guest from the low sites in many directions, ran elastic bands between some of them, converged the saddles that mattered, and relaxed to both sides of each. The other methods were run only at the first site and r²SCAN's one or two highest tops, so they can miss their own highest. It's that atom's own barrier, with no field and no other defect. The charge is the whole cell's, and the barrier has no correction for its images. The film's strain energy is that of its atoms as they stand, with the guest taken away, over the untouched film. Its lasting change compares the last site with the first, each emptied and relaxed. Two of the film's atoms count as bonded up to 0.33 Å over their covalent radii's sum, unless both are Si, Ge, B or P and they share two or more N, O or C neighbours. A bond is listed as broken or made only if their distance also changes by over 0.5 Å, and a metal's contacts with metals, Si or Ge aren't listed.", "this_charge's_mean_energy_over_the_stablest_at_mid-gap_eV": {"r²SCAN": 0.15, "HSE06": 0.29}, "mean_barrier_eV": {"r²SCAN": 0.65, "r²SCAN+rVV10": 0.66, "PBEsol": 0.48, "HSE06": 0.61, "DD-PBE0": 0.58}, "methods_spread_percent_of_r²SCAN's": 28, "methods_agree_on_the_cells'_order": false, "rates": {"about": "log₁₀ of the rate a second of such a move, from each method's mean barrier, with an assumed prefactor of 10¹³ a second, no field, and the film and the charge unchanged. An error of 0.2 eV is 1.5 powers of ten at 400 °C.", "100 °C": {"r²SCAN": 4.2, "r²SCAN+rVV10": 4.1, "PBEsol": 6.5, "HSE06": 4.8, "DD-PBE0": 5.2, "r²SCAN's_slowest_and_fastest_cells": [3.8, 4.7]}, "400 °C": {"r²SCAN": 8.1, "r²SCAN+rVV10": 8.1, "PBEsol": 9.4, "HSE06": 8.4, "DD-PBE0": 8.7, "r²SCAN's_slowest_and_fastest_cells": [7.9, 8.4]}}, "by_cell": {"cell 1": {"search": "178 pulls and 11 bands met 99 sites and 26 converged saddles, in 11,933 force calls, of which the last 3,874 gained little or nothing.", "barrier_eV": {"r²SCAN": 0.61, "r²SCAN+rVV10": 0.63, "PBEsol": 0.57, "HSE06": 0.58, "DD-PBE0": 0.56}, "r²SCAN": {"lowest_site": {"film's_bonds_changed": {"broken": {"As–Se": 2, "As–As": 1, "Ge–Se": 2}, "made": {"As–Se": 3, "Ge–Se": 2}}, "neighbours_Å": "Se 2.51, Se 2.64, Se 2.66, Se 2.72, As 2.82", "guest's_Bader_charge_e": 0.89, "cell's_moment_μB": 1.0, "film's_strain_energy_eV": 0.44, "atoms_within_3.6_Å_of_the_guest_xyz": "Se 1.54 -0.04 -1.98; Se 0.80 0.73 2.41; Se -2.23 -1.03 1.02; Se 0.62 -2.65 0.14; As -1.32 2.49 0.01; Ge -0.88 -0.88 3.01"}, "highest_top": {"distance_from_the_lowest_site_Å": 5.2, "film's_bonds_changed_since_then": "none", "neighbours_Å": "Se 2.44, Se 2.46, Se 2.46, Se 2.77, Ge 2.95", "guest's_Bader_charge_e": 0.88, "cell's_moment_μB": 1.0, "film's_strain_energy_eV": 0.83, "atoms_within_3.6_Å_of_the_guest_xyz": "Se -0.72 -0.11 -2.32; Se -0.94 -2.03 1.02; Se 2.23 0.56 0.88; Se -1.07 2.44 0.77; Ge -1.91 1.72 -1.45; Ge 1.28 2.77 0.62; Ge -2.59 -1.54 -1.03"}, "hops": [{"top_eV": 0.24, "neighbours_at_the_top_Å": "Se 2.42, Se 2.52, Se 2.66", "next_site_eV": 0.09, "neighbours_there_Å": "Se 2.54, Se 2.73, Se 2.82, As 2.91, Se 2.91, As 3.07", "guest_moves_Å": 2.7, "film's_largest_move_Å": 0.3}, {"top_eV": 0.61, "neighbours_at_the_top_Å": "Se 2.44, Se 2.46, Se 2.46, Se 2.77, Ge 2.95", "next_site_eV": 0.42, "neighbours_there_Å": "Se 2.44, Se 2.53, Se 2.55, Se 2.79, As 2.90", "guest_moves_Å": 4.2, "film's_largest_move_Å": 0.5}, {"top_eV": 0.49, "neighbours_at_the_top_Å": "Se 2.41, Se 2.57, Se 2.62, Se 2.84, As 3.06", "next_site_eV": 0.26, "neighbours_there_Å": "Se 2.53, Se 2.56, Se 2.56, Se 2.57, Ge 2.99", "guest_moves_Å": 2.6, "film's_largest_move_Å": 0.6}, {"top_eV": 0.48, "neighbours_at_the_top_Å": "Se 2.66, Se 2.75, Se 2.87, Se 2.88", "next_site_eV": 0.18, "neighbours_there_Å": "Se 2.63, Se 2.69, Se 2.71, Se 2.91", "guest_moves_Å": 5.5, "film's_largest_move_Å": 0.8, "lesser_sites_passed": 3}, {"top_eV": 0.52, "neighbours_at_the_top_Å": "Se 2.54, Se 2.59, As 2.71, Se 2.81, Se 2.99", "next_site_eV": 0.29, "neighbours_there_Å": "Se 2.62, Se 2.63, Se 2.64, Se 2.64, As 2.95", "guest_moves_Å": 3.4, "film's_largest_move_Å": 0.7}], "film's_bonds_changed_at_the_end": "none", "lasting_change_in_the_film_eV": 0.0}}, "cell 2": {"search": "4 paths that a learned potential proposed, 166 pulls (7 of them drawing together atoms of the film that had lost a bond) and 8 bands met 95 sites and 28 converged saddles, in 11,201 force calls, of which the last 4,200 gained little or nothing.", "barrier_eV": {"r²SCAN": 0.68, "r²SCAN+rVV10": 0.69, "PBEsol": 0.39, "HSE06": 0.63, "DD-PBE0": 0.59}, "r²SCAN": {"lowest_site": {"film's_bonds_changed": {"broken": {"As–Se": 1, "Se–Se": 1}, "made": {"As–Se": 1}}, "neighbours_Å": "Se 2.67, Se 2.68, Se 2.71, Se 2.74, Se 2.87", "guest's_Bader_charge_e": 0.9, "cell's_moment_μB": 1.0, "guest's_Hirshfeld_moment_μB": 0.02, "film's_strain_energy_eV": 0.56, "atoms_within_3.6_Å_of_the_guest_xyz": "Se -1.19 -0.22 -2.38; Se 1.40 -2.14 -0.79; Se -1.40 -0.94 2.12; Se 2.10 0.97 1.45; Se -1.08 2.58 0.62; As 2.01 1.28 -2.59; As 0.26 -2.14 -2.80"}, "highest_top": {"distance_from_the_lowest_site_Å": 8.9, "film's_bonds_changed_since_then": {"made": {"As–Se": 1}}, "neighbours_Å": "Se 2.49, Se 2.61, As 2.61, Se 2.97", "guest's_Bader_charge_e": 0.89, "cell's_moment_μB": 1.0, "film's_strain_energy_eV": 0.99, "atoms_within_3.6_Å_of_the_guest_xyz": "Se -0.47 -1.12 2.17; Se 2.02 0.81 -1.44; As -0.22 1.31 -2.25; Se -1.92 -1.92 -1.21; As 2.11 2.19 0.59; Se -0.62 2.92 1.37; Ge -1.14 -2.98 0.82; Se -3.19 0.26 1.05"}, "hops": [{"top_eV": 0.2, "neighbours_at_the_top_Å": "Se 2.53, Se 2.88, Se 2.94, Se 3.01", "next_site_eV": 0.01, "neighbours_there_Å": "Se 2.60, Se 2.65, Se 2.66, Se 2.78", "guest_moves_Å": 3.4, "film's_largest_move_Å": 2.0, "lesser_sites_passed": 2}, {"top_eV": 0.51, "neighbours_at_the_top_Å": "Se 2.39, Se 2.57, Se 2.62", "next_site_eV": 0.35, "neighbours_there_Å": "Se 2.46, Se 2.62, Se 2.64", "guest_moves_Å": 3.5, "film's_largest_move_Å": 0.5}, {"top_eV": 0.68, "neighbours_at_the_top_Å": "Se 2.49, Se 2.61, As 2.61, Se 2.97", "next_site_eV": 0.48, "neighbours_there_Å": "Se 2.65, Se 2.86, Se 2.88, Se 2.92, Ge 2.96", "guest_moves_Å": 4.8, "film's_largest_move_Å": 0.3, "lesser_sites_passed": 3}], "film's_bonds_changed_at_the_end": {"made": {"As–Se": 1}}, "lasting_change_in_the_film_eV": -0.01}}}, "doubts": ["Some of these results are doubtful; see the notes after them."], "notes_on_the_results": {"doubts": ["At the lowest site in cell 1, in r²SCAN, r²SCAN+rVV10, PBEsol, HSE06 and DD-PBE0, much of the spin lies in the film, away from the guest.", "At the highest top in cell 1, in r²SCAN, r²SCAN+rVV10, PBEsol, HSE06 and DD-PBE0, much of the spin lies in the film, away from the guest.", "At the lowest site in cell 1, the guest binds to or undoes a flaw of the cell's own (As with 4 bonds, Se with 1 bonds, Se with 3 bonds), which may hold some of the charge, and may be rarer in a real film.", "At the lowest site in cell 2, in PBEsol, much of the spin lies in the film, away from the guest.", "At the highest top in cell 2, in r²SCAN, r²SCAN+rVV10 and PBEsol, a hole lies in the film, or in a new bond between its anions.", "At the highest top in cell 2, in HSE06 and DD-PBE0, much of the spin lies in the film, away from the guest.", "At the lowest site in cell 2, the guest binds to or undoes a flaw of the cell's own (Se with 1 bonds, Se with 3 bonds), which may hold some of the charge, and may be rarer in a real film."]}, "run_times": ["further relaxations at one charge, in r²SCAN at the searches' cutoff, in our DFT code, 2 runs (101 atoms): 226 to 228 s each on one H100.", "a stretch of the search for hops, in r²SCAN at the searches' cutoff, in our DFT code, 3 runs (101 atoms): 872 to 2,504 s each on one H100.", "bands that could complete a lower chain, in r²SCAN at the searches' cutoff, in our DFT code, 2 runs (101 atoms): 18 to 67 s each on one H100.", "single points in r²SCAN, with the search for lower states, in our DFT code, 7 runs (100 to 101 atoms): 567 to 4,606 s each on 8 vCPUs (AMD EPYC 9755).", "single points in r²SCAN, then r²SCAN+rVV10, then PBEsol, with the search for lower states, in our DFT code, 6 runs (101 atoms): 891 to 1,830 s each on 8 vCPUs (AMD EPYC 9755).", "single points in HSE06, then DD-PBE0, with the search for lower states, in our DFT code, 6 runs (101 atoms): 44 to 70 s each on one H100.", "relaxations of the film with the guest taken out, in r²SCAN at the searches' cutoff, in our DFT code, 2 runs (100 atoms): 660 to 1,340 s each on 4 vCPUs (AMD EPYC 9755).", "searches for saddles and their ends with a learned potential, and not DFT, 2 runs (101 atoms): 287 to 294 s each on one shared H100.", "saddles from proposed paths, in r²SCAN at the searches' cutoff, in our DFT code (101 atoms): 212 s on one H100."]}